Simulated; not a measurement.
{"formula": "Ca2SnO4", "space_group": "Pbam", "property": "Raman spectrum", "method": {"name": "harmonic modes at Γ, from force constants, Born charges and Raman tensors by perturbation theory in r²SCAN, with Placzek's formula for a powder's areas at 532 nm and 300 K, off resonance", "program": "The DFT code, with our own scripts for the modes, their symmetries and their areas", "known_error": "In our tests on 40 insulators, half of 110 measured Raman lines were met within 1.4%, and nine in ten within 7%; the line of largest area was the one that is measured strongest in 8 of 10 crystals (whose spectra we took from memory), and no efficiency was set against a measured one."}, "notes": ["Strongest means of largest area. Widths aren't calculated, and a narrow line may stand taller.", "The values leave out spin–orbit coupling.", "The remaining notes are on the crystal's structure and ground state.", "The gap in r²SCAN is typically 20 to 30% too narrow, by our tests."], "values": {"lines_allowed_by_symmetry": 18, "strongest_line_cm-1": 599, "strongest_line_percent_of_area": 62, "strongest_line_efficiency_1e-9_per_cm_per_sr": 150, "total_efficiency_1e-9_per_cm_per_sr": 240, "lines": [{"frequency_cm-1": 188, "symmetry": "B3g", "area_percent_of_strongest": 4, "kinetic_energy_and_motion": "Ca 100%"}, {"frequency_cm-1": 212, "symmetry": "Ag", "area_percent_of_strongest": 7, "kinetic_energy_and_motion": "Ca 79%, O 21%"}, {"frequency_cm-1": 373, "symmetry": "B3g", "area_percent_of_strongest": 10, "kinetic_energy_and_motion": "O 100%"}, {"frequency_cm-1": 391, "symmetry": "Ag", "area_percent_of_strongest": 4, "kinetic_energy_and_motion": "O 91%"}, {"frequency_cm-1": 471, "symmetry": "Ag", "area_percent_of_strongest": 7, "kinetic_energy_and_motion": "O 100%; stretches Sn–O"}, {"frequency_cm-1": 478, "symmetry": "B1g", "area_percent_of_strongest": 8, "kinetic_energy_and_motion": "O 98%"}, {"frequency_cm-1": 599, "symmetry": "Ag", "area_percent_of_strongest": 100, "kinetic_energy_and_motion": "O 100%; stretches Sn–O"}, {"frequency_cm-1": 623, "symmetry": "B1g", "area_percent_of_strongest": 4, "kinetic_energy_and_motion": "O 94%; stretches Sn–O"}], "other_lines_cm-1": [139, 142, 229, 276, 279, 329, 336, 336, 388], "optical_modes_by_where_symmetry_allows_them": {"Raman": "6Ag + 6B1g + 3B2g + 3B3g", "infrared": "3B1u + 7B2u + 7B3u", "neither Raman nor infrared": "4Au"}, "mean_electronic_permittivity": 3.66}, "structure": {"cell": {"a": 5.745, "b": 9.714, "c": 3.266}, "sites": [["Ca", "4g", 0.0703, 0.3183, 0], ["Sn", "2b", 0, 0, 0.5], ["O", "4g", 0.2274, 0.0484, 0], ["O", "4h", 0.1356, 0.8072, 0.5]], "relaxed_in": "r²SCAN", "starting_structure": "a measured one from the Crystallography Open Database"}, "ground_state": {"method": "r²SCAN", "program": "dft", "energy_above_hull_meV_per_atom": 0, "magnetic_order": "none"}, "notes_on_the_results": {"notes": ["Of the 18 lines, 8 are described in full, and 1 of the highest isn't listed at all. What is described has about 89% of the area, and takes in the 8 strongest.", "A separate calculation of its harmonic spectrum, by frozen waves, found no imaginary mode at its own wavevectors."]}, "run_times": {"this_property": ["r²SCAN DFPT Γ-point phonons, permittivity and Born charges with their ground state (14 atoms, 60 k-points, 240-point k-mesh for the field's response in a reduced basis): 4.2 min on 16 vCPUs (Intel Xeon).", "r²SCAN DFPT Raman tensors and χ⁽²⁾ with their ground state (14 atoms, 30 k-points, 240-point k-mesh for the field's response in a reduced basis): 8.9 min on 16 vCPUs (AMD EPYC).", "Together these used 3.5 vCPU-hours."]}}